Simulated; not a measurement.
{"formula": "Hf3Co8Pd", "space_group": "R3m", "property": "orbital make-up of the electronic states", "method": {"name": "r²SCAN, with Löwdin's projections of the states", "program": "our DFT code", "known_error": "In our tests on 61 crystals, our DFT code and VASP agreed within 0.05 eV on a centre and 1 point on a share nine times in ten, but another choice of orbitals often changes a share by 10 to 60% of itself, and typically moves a centre by 0.1 eV, or by 0.3 for an early metal's d and 0.7 for a metal's p."}, "notes": ["Our DFT code projects the states on free atoms' orbitals, made orthogonal by Löwdin's method, and our own script averages over energy, so counts and shares are approximate.", "A shell's centre is the mean energy of the middle 80% of its filled states, over all its element's atoms, and its marks are the means around their 10% and 90% points. Its count includes its share of the bonds, so a formally empty shell has one too.", "Energies are from the Fermi level, and states are counted down to −12 eV, or −17 for Hf 5d. A shell may have gaps between its marks, so its centre is a mean and needn't be a level. Weight in a distant band can pull a mark far out, and the centre too.", "Densities of states are of both spins, and are converged to about 5%, except beside narrow peaks and in dips. Those at the Fermi level are averaged over about 0.1 eV, so beside a steep edge they take in its tail.", "The rest of the states lies in shells that aren't named, such as most elements' outer s, or in no orbital, as between the atoms. Most metals' empty p shells aren't projected on, so their neighbours' counts and shares take in part of that weight.", "These states are calculated without spin–orbit coupling, which would split Hf 5d.", "The remaining notes are on the crystal's structure and ground state.", "r²SCAN puts the magnetic metals Cr, Fe and Co too low in energy beside many of their compounds, so one that has been made can seem unstable, most of all where that element is among its competing phases.", "r²SCAN can give a metal moments that are too large, or that the real one lacks, and can choose the wrong order."], "structure": {"cell": {"a": 4.848, "c": 23.576}, "sites": [["Hf", "3a", 0, 0, 0], ["Hf", "3a", 0, 0, 0.1297], ["Hf", "3a", 0, 0, 0.5142], ["Co", "3a", 0, 0, 0.32], ["Co", "3a", 0, 0, 0.8184], ["Co", "9b", 0.1664, 0.8336, 0.402], ["Co", "9b", 0.17, 0.83, 0.9015], ["Pd", "3a", 0, 0, 0.6339]], "relaxed_in": "r²SCAN", "starting_structure": "a calculated one, made by putting other elements into a structure from the Materials Project or the Crystallography Open Database and relaxing it with the learned potential PET-OMat"}, "values": {"filled_shells": {"Hf 5d": {"electrons_per_atom": 3.2, "centre_eV": -2.84, "lower_mark_eV": -5.2, "upper_mark_eV": -0.6}, "Co 3d": {"electrons_per_atom": 7.8, "centre_eV": -2.66, "lower_mark_eV": -4.5, "upper_mark_eV": -0.9}, "Pd 4d": {"electrons_per_atom": 9.3, "centre_eV": -3.45, "lower_mark_eV": -5.0, "upper_mark_eV": -1.5}}, "states_at_the_fermi_level_per_eV_per_atom": 0.83, "mean_states_per_eV_per_atom_in_ranges_from_the_fermi_level": {"−1.5 to 0 eV": 0.87, "−0.3 to 0 eV": 0.87, "0 to 0.3 eV": 0.95, "0 to 1.5 eV": 0.99}, "shares_at_the_fermi_level_percent": {"Co 3d": 70, "Hf 5d": 17, "Pd 4d": 3, "the rest": 10}, "states_at_the_fermi_level_per_eV_per_atom_of_its_element": {"Hf 5d": 0.55, "Co 3d": 0.88, "Pd 4d": 0.3}}, "ground_state": {"method": "r²SCAN", "program": "our DFT code", "energy_above_hull_meV_per_atom": 36, "magnetic_order": "ferromagnetic"}, "notes_on_the_results": {"notes": ["Within 1.5 eV of the Fermi level the density of states, per eV and atom and averaged over about 0.1 eV, is highest (1.27) at +0.65 eV. Within 1.5 eV of the Fermi level it is lowest (0.63) at −0.75 eV."]}, "run_times": {"this_property": ["Our DFT code, r²SCAN single point with density of states (12 atoms, 9×9×9 k-mesh, 16×16×16 k-mesh for the density of states, spin-polarised): 4.0 min on 16 vCPUs (AMD EPYC)."]}}